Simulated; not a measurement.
{"formula": "GaTaO4", "space_group": "C2/m", "property": "lattice thermal conductivity", "of": {"temperature_K": 600}, "method": {"name": "the phonons' Boltzmann equation with three-phonon, four-phonon and isotope scattering, and wave-like tunnelling between branches, on forces from r²SCAN", "program": "The DFT code, phono3py 4.13 and FourPhonon 1.3, with our own scripts for the force constants", "known_error": "In our test of r²SCAN near 300 K on 7 crystals with such strongly damped phonons, it was typically a factor of 1.4 from the measured value, and mostly too low."}, "notes": ["The crystal is taken as perfectly ordered, and any mixing of its elements on one kind of site, as in a solid solution, would usually lower the conductivity, and greatly if their masses differ widely.", "The conductivity is a mean over directions, for the perfect lattice as it is at 0 K, whether or not that survives to this temperature.", "The force constants were fitted to the forces in 118 randomly displaced supercells, with Born charges found by perturbation theory with r²SCAN.", "The strongest bonds set the cubic forces' share, which says little of a loosely held atom.", "The carriers' medians are weighted by the heat that each mode carries, and that of the free path needn't be the product of the other two. These medians follow whichever modes still carry the heat, so more scattering can raise them.", "Branches are counted from the lowest at each wavevector.", "The phonons' mesh has 910 wavevectors, and a listed mode's share of the heat is that of all its equivalent wavevectors together. The modes nearest Γ also stand for the longer waves that the mesh misses, so their shares, and those of the lowest frequencies, depend on the mesh.", "Tunnelling between branches is in the conductivity, and is left out of the shares of the heat and of the medians.", "Wavevectors q are in the reciprocal axes of the conventional cell.", "The values leave out spin–orbit coupling.", "The remaining notes are on the crystal's structure and ground state.", "In a wide-gap oxide of Ti, V, Nb, Ta, Mo or W, the gap in r²SCAN is typically 0 to 15% below the measured edge of absorption, by our tests."], "caution": "Some of these results are doubtful; see the notes after them.", "structure": {"cell": {"a": 12.488, "b": 3.803, "c": 6.599, "beta": 107.87}, "sites": [["Ga", "4i", 0.1964, 0, 0.3129], ["Ta", "4i", 0.1045, 0, 0.7286], ["O", "4i", 0.0548, 0, 0.3678], ["O", "4i", 0.1382, 0, 0.0154], ["O", "4i", 0.2583, 0, 0.6459], ["O", "4i", 0.3632, 0, 0.2989]], "relaxed_in": "r²SCAN", "starting_structure": "a calculated one from the Open Quantum Materials Database"}, "values": {"conductivity_W_per_m_K": 4.5, "conductivity_by_axis_W_per_m_K": {"a": 3.6, "b": 5.7, "c": 4.1}, "principal_conductivities_W_per_m_K": [3.6, 4.3, 5.7], "isotopically_pure_conductivity_W_per_m_K": 4.5, "conductivity_in_100_nm_grains_W_per_m_K": 3.1, "conductivity_by_axis_within_one_100_nm_grain_W_per_m_K": {"a": 2.4, "b": 4.3, "c": 2.6}, "frequency_below_which_heat_is_carried_in_100_nm_grains_cm-1": {"50%": 81, "90%": 373}, "percent_of_heat_by_the_lowest_three_branches_in_100_nm_grains": 64, "lattice_thermal_diffusivity_mm2_per_s": 1.5, "isochoric_heat_capacity_MJ_per_m3_K": 3.04, "heat_carriers": {"median_free_path_nm": 27, "median_speed_km_per_s": 2.8, "median_lifetime_ps": 7.1, "percent_of_heat_capacity_that_carries_half_the_heat": 0.46}, "frequency_below_which_heat_is_carried_cm-1": {"50%": 55, "90%": 255}, "percent_of_heat_by_frequency_cm-1": {"0 to 50": 45, "50 to 100": 31, "100 to 150": 9, "150 to 200": 4, "200 to 250": 2, "250 to 300": 2, "300 to 350": 2, "350 to 400": 1, "400 to 450": 1, "over 450": 5}, "percent_of_heat_by_branch": {"1": 39, "2": 22, "3": 15, "4": 5, "5": 3, "6": 1, "7 to 36": 15}, "modes_that_carry_the_most_heat": [{"branch": 1, "at": "q = (1/5, 0, 0)", "equivalent_wavevectors": 2, "frequency_cm-1": 16, "speed_km_per_s": 2.8, "lifetime_ps": 320, "percent_of_heat": 5.7}, {"branch": 1, "at": "q = (0, 1/13, 0)", "equivalent_wavevectors": 2, "frequency_cm-1": 19, "speed_km_per_s": 2.8, "lifetime_ps": 170, "percent_of_heat": 3.9}, {"branch": 2, "at": "q = (0, 1/13, 0)", "equivalent_wavevectors": 2, "frequency_cm-1": 21, "speed_km_per_s": 3.2, "lifetime_ps": 110, "percent_of_heat": 3.6}, {"branch": 2, "at": "q = (0, 0, 1/7)", "equivalent_wavevectors": 2, "frequency_cm-1": 24, "speed_km_per_s": 2.9, "lifetime_ps": 120, "percent_of_heat": 3.3}, {"branch": 1, "at": "q = (1/5, 0, −1/7)", "equivalent_wavevectors": 2, "frequency_cm-1": 24, "speed_km_per_s": 3.0, "lifetime_ps": 120, "percent_of_heat": 3.3}, {"branch": 1, "at": "q = (0, 1/13, 1/7)", "equivalent_wavevectors": 4, "frequency_cm-1": 30, "speed_km_per_s": 2.9, "lifetime_ps": 58, "percent_of_heat": 2.6}, {"branch": 1, "at": "q = (0, 0, 1/7)", "equivalent_wavevectors": 2, "frequency_cm-1": 22, "speed_km_per_s": 2.8, "lifetime_ps": 100, "percent_of_heat": 2.5}, {"branch": 3, "at": "q = (1/5, 1/13, 0)", "equivalent_wavevectors": 4, "frequency_cm-1": 55, "speed_km_per_s": 6.2, "lifetime_ps": 7.4, "percent_of_heat": 1.4}], "heat_capacity_weighted_anharmonic_linewidth_percent_of_frequency": 5.2, "cubic_forces_at_classical_thermal_displacements_percent_of_harmonic": 18, "four_phonon_percent_of_heat_carrying_phonons_scattering": 11, "tunnelling_percent_of_conductivity": 15}, "ground_state": {"method": "r²SCAN", "program": "dft", "energy_above_hull_meV_per_atom": 11, "magnetic_order": "none"}, "notes_on_the_results": {"notes": ["The direction of the lowest principal value lies 13° from a.", "The conductivity would be 11% higher without four-phonon scattering, and unchanged in the relaxation-time approximation.", "Our own correction for the longest sound waves, which phono3py's mesh samples poorly, gives 13% of the conductivity.", "The grains' walls are taken to scatter every phonon. The conductivity in grains includes 0.66 W/(m K) of tunnelling, which was calculated again with the walls' scattering added to the modes' widths. The values by axis within one grain include tunnelling.", "Tunnelling isn't calculated again for the mean values without four-phonon scattering and with one isotope of each element, but is held at 0.66 W/(m K).", "By the fitted force constants, the lowest optical mode at Γ is 89 cm⁻¹, moving the atoms mostly along b, with 90% of its kinetic energy on Ta; and the lowest mode of the waves that double the cell, at q = (0, 0, 1/2), is 56 cm⁻¹, moving the atoms mostly along a, with 58% of its kinetic energy on Ta, 26% on Ga and 17% on O. A mode can be low because its atoms are heavy, so these shares needn't show which atom is held most loosely.", "At 600 K its phonons are strongly damped. Heat then also shifts their frequencies, which is left out, and can change the value by a third or more.", "A separate calculation of its harmonic spectrum, by frozen waves, found no imaginary mode at its own wavevectors.", "The remaining notes are on the crystal's structure and ground state.", "The crystal lies 11 meV per atom above another structure of this formula, one built by analogy with a form of InTaO₄, in space group P2/c."]}, "run_times": {"this_property": ["Drawing of randomly displaced supercells: 2 s on 4 vCPUs (AMD EPYC).", "r²SCAN single point, 92 runs: from 11 s (36 atoms, 2×2×2 k-mesh) to 26 s (48 atoms, 8 k-points) on 4 vCPUs, summing to 26 min.", "r²SCAN single point, 30 runs (60 atoms): from 8 s (2×2×2 k-mesh) to 13 s (12 k-points) on 16 vCPUs (AMD EPYC), summing to 4.8 min.", "r²SCAN DFPT permittivity and Born charges with their ground state (12 atoms, 72 k-points, further k-points of its own for the field's response): 10 s on 16 vCPUs (AMD EPYC).", "phono3py and FourPhonon, phonon Boltzmann transport with three-phonon scattering and randomly sampled four-phonon processes, after a fit of force constants to given forces (12 atoms, 910 three-phonon q-points): 7.2 min on 16 vCPUs (Intel Xeon).", "Together these used 5.0 vCPU-hours."]}}